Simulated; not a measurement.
{"formula": "FePd5Se", "space_group": "P4/mmm", "property": "magnetic ground state among collinear orders", "method": {"name": "r²SCAN", "program": "dft", "known_error": "On metals of V to Ni other than oxides and halides in our tests, it told rightly whether a magnet has a net moment or is an antiferromagnet in 82 of 96, made strong magnets' net moments 14% too large on average, and gave moments to 13 of 22 that have no magnetic order. Its competing phases and elements may have used any of our builds. Put on one zero, their energies agreed within 0.13 meV per atom in nine of ten, but about one magnetic run in fifty ended in another state."}, "notes": ["The moments are spins alone, and a site's is that within a sphere whose radius is about 0.4 of its atom's shortest bond.", "A label such as Pd1 counts that element's sites, in the structure's order.", "Plain r²SCAN's moments in the antiferromagnetic metals that we tested were about right where the measured ones are large, but 1 to 2 μB too high where those are about 2 μB or less. Plain r²SCAN also gives moments, small or large, to many metals that have no magnetic order."], "caution": "Some of these results are doubtful; see the notes after them.", "structure": {"cell": {"a": 3.95, "c": 7.051}, "sites": [["Fe", "1a", 0, 0, 0], ["Pd", "1c", 0.5, 0.5, 0], ["Pd", "4i", 0, 0.5, 0.2669], ["Se", "1d", 0.5, 0.5, 0.5]], "relaxed_in": "r²SCAN", "starting_structure": "a calculated one from the Alexandria database"}, "values": {"magnetic_order": "antiferromagnetic", "kind_of_order_is_decided_in_this_method": true, "net_moment_μB_per_formula_unit": 0.0, "site_moments_μB": {"Fe": [3.64, -3.64], "Pd1": [0.22, -0.22], "Pd2": [0.17, -0.17]}, "list_of_orders": [{"order": "the ground state's order (spins opposed in none of the Fe–Fe pairs at 3.95 Å and all at 7.05 Å)", "energy_meV_per_magnetic_atom": -15.6}, {"order": "parallel spins", "energy_meV_per_magnetic_atom": 0}, {"order": "spins opposed in half of the Fe–Fe pairs at 3.95 Å and all at 7.05 Å", "energy_meV_per_magnetic_atom": 20}, {"order": "spins opposed in half of the Fe–Fe pairs at 3.95 Å and none at 7.05 Å", "energy_meV_per_magnetic_atom": 21}, {"order": "spins opposed in all of the Fe–Fe pairs at 3.95 Å and none at 7.05 Å", "energy_meV_per_magnetic_atom": 57}]}, "ground_state": {"method": "r²SCAN", "program": "dft", "energy_above_hull_meV_per_atom": 29}, "notes_on_the_results": {"notes": ["By their coarse meshes of k-points, the list's energies can be several meV off.", "Spins are parallel out to 5.59 Å, and opposed in all of the Fe–Fe pairs at 7.05 Å and in none at 7.90 Å. The spins form alternating (001) layers, 7.1 Å apart. The pairs that Se bridges at over 140° are Pd–Se–Pd at 5.14 Å (180°), all opposed.", "This is the lowest state found from seven collinear starts. The list's distances and energies, per Fe, are from rougher runs with fewer k-points, on the structure relaxed from parallel spins. With the full k-points, and relaxed only where that promised a gain, this state lies 18.7 meV per Fe below parallel spins. Relaxing this order promised next to no gain, so its structure is the one to which the parallel start relaxed. The list leaves out further states, from +61 up."]}}